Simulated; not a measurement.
{"formula": "Na5NiO2(CO3)", "space_group": "Pmm2", "property": "magnetic ground state among collinear orders", "method": {"name": "r²SCAN+U (U = 2.4 eV on Ni)", "program": "dft", "known_error": "On oxides and halides with a U in our tests, it told rightly whether a magnet has a net moment or is an antiferromagnet in 158 of 184, missed measured ordered moments by 0.3 μB on average, and gave an order to 10 of 11 that really have none. Its competing phases and elements may have used any of our builds. Put on one zero, their energies agreed within 0.13 meV per atom in nine of ten, but about one magnetic run in fifty ended in another state."}, "notes": ["The moments are spins alone, and a site's is that within a sphere whose radius is about 0.4 of its atom's shortest bond.", "A label such as O2 counts that element's sites, in the structure's order.", "In our tests on oxides, the gap in r²SCAN with a U missed measured ones by 0.5 eV on average, and was about as often too wide as too narrow."], "caution": "Some of these results are doubtful; see the notes after them.", "structure": {"cell": {"a": 4.409, "b": 8.365, "c": 4.799}, "sites": [["Na", "1a", 0, 0, 0], ["Na", "2g", 0, 0.2795, 0.4579], ["Na", "2h", 0.5, 0.2538, 0.9654], ["Ni", "1b", 0, 0.5, 0.9557], ["C", "1c", 0.5, 0, 0.5344], ["O", "1c", 0.5, 0, 0.8028], ["O", "2g", 0, 0.288, 0.9553], ["O", "2h", 0.5, 0.1348, 0.4029]], "relaxed_in": "r²SCAN+U (U = 2.4 eV on Ni)", "starting_structure": "a calculated one from the Materials Project"}, "values": {"magnetic_order": "antiferromagnetic", "kind_of_order_is_decided_in_this_method": true, "net_moment_μB_per_formula_unit": 0.0, "site_moments_μB": {"Ni": [0.9, -0.9], "O2": [0.07, -0.07]}, "list_of_orders": [{"order": "the ground state's order (spins opposed in all of the Ni–Ni pairs at 4.41 Å, all at 4.80 Å and none at 8.37 Å)", "energy_meV_per_magnetic_atom": -3.5}, {"order": "spins opposed in all of the Ni–Ni pairs at 4.41 Å, all at 4.80 Å and all at 8.37 Å", "energy_meV_per_magnetic_atom": -3.5}, {"order": "spins opposed in none of the Ni–Ni pairs at 4.41 Å, all at 4.80 Å and none at 8.37 Å", "energy_meV_per_magnetic_atom": -2.3}, {"order": "spins opposed in none of the Ni–Ni pairs at 4.41 Å, all at 4.80 Å and all at 8.37 Å", "energy_meV_per_magnetic_atom": -2.3}, {"order": "parallel spins", "energy_meV_per_magnetic_atom": 0}]}, "ground_state": {"method": "r²SCAN+U", "program": "dft", "energy_above_hull_meV_per_atom": 53}, "notes_on_the_results": {"notes": ["By their coarse meshes of k-points, the list's energies can be several meV off.", "The lowest calculated mixture of competing phases rests on the fitted energy of Ni, with which that metal's compounds are usually off by 0.1 eV for each of its atoms, and seldom by over 0.3. Alloys and other metal-rich compounds of Ni are left out in r²SCAN+U, and one of them might lower the mixture.", "Spins are opposed in all of the Ni–Ni pairs at 4.41 Å and in all at 4.80 Å. The spins form alternating (101) layers, 3.2 Å apart.", "This is the lowest state found from 13 collinear starts. The list's distances and energies, per Ni, are from rougher runs with fewer k-points, on the structure relaxed from parallel spins. With the full k-points, and relaxed only where that promised a gain, this state lies 3.5 meV per Ni below parallel spins. Relaxing this order promised next to no gain, so its structure is the one to which the parallel start relaxed. The list leaves out further states, from −1.2 up.", "The electrons with a U may settle in several states, and this is the lowest that a search found in this cell. A run that starts from free atoms' orbitals, with high parallel spins, ends instead in another insulating state. That lies 7 meV per atom above the lowest state that a search of the orbitals finds, with both on a starting guess that a learned potential had relaxed and DFT hadn't."]}}